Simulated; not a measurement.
{"formula": "CsMgTiI6", "space_group": "C2", "property": "electric field gradients and quadrupole couplings", "method": {"name": "r²SCAN+U+rVV10 (U = 1.4 eV on Ti)", "program": "dft", "known_error": "In our tests on 74 crystals, none a known magnet or with a U, 83 quadrupole couplings lay typically 10% from the measured ones, but small ones can be far off, and in four salts with nearly degenerate d orbitals Fe's Mössbauer splittings were mostly 1.6 to 3 times too large."}, "notes": ["The gradients are for atoms at rest. Vzz is the tensor's principal value of largest size. A coupling is the size of eQVzz/h, for the isotope's tabulated quadrupole moment Q (Stone, IAEA, INDC(NDS)-0833, 2021). A site's number counts its element's sites in the structure's order.", "Spin–orbit coupling is left out, which can move the gradients at and beside I. In our tests it moved some heavy elements' by next to nothing, and Bi's in Bi₂Se₃ by over half.", "The gradients are those of the magnetic state, whose order, uneven filling of the orbitals or slight distortion can give a site a gradient or an asymmetry that the structure's symmetry forbids. Where it makes a site's atoms differ, the largest is given. An NQR line leaves out the hyperfine field of that order, which would split it.", "The remaining notes are on the crystal's structure and ground state.", "The crystal's structure is within 0.1 Å of space group P312.", "In our tests on five chlorides and bromides, the gap in r²SCAN with a U was up to 1.5 eV too narrow.", "r²SCAN+U+rVV10 can choose the wrong magnetic order, or give one to a crystal that really has none.", "A U can give moments to a compound with one d electron that really has none, as it does the metal SrVO₃, and VO₂, whose ions really pair.", "With a U, an order of the d orbitals can distort a crystal far more than it really does."], "caution": "Some of these results are doubtful; see the notes after them.", "structure": {"cell": {"a": 7.385, "b": 12.724, "c": 8.623, "beta": 90.38}, "sites": [["Cs", "2a", 0, 0, 0], ["Mg", "2b", 0, 0.3303, 0.5], ["Ti", "2b", 0, 0.6673, 0.5], ["I", "4c", 0.1387, 0.5029, 0.6882], ["I", "4c", 0.1765, 0.8165, 0.6896], ["I", "4c", 0.1895, 0.1804, 0.6932]], "relaxed_in": "r²SCAN+U+rVV10 (U = 1.4 eV on Ti)", "starting_structure": "a calculated one from the Alexandria database"}, "values": {"sites": {"Cs": {"Vzz_1e21_V_per_m2": -5.21, "asymmetry": 0.01, "isotope": "133Cs", "quadrupole_coupling_size_MHz": 0.432, "highest_NQR_line_MHz": 0.093}, "Mg": {"Vzz_1e21_V_per_m2": -0.08, "asymmetry": 0.84, "isotope": "25Mg", "quadrupole_coupling_size_MHz": 0.387, "highest_NQR_line_MHz": 0.105}, "Ti": {"Vzz_1e21_V_per_m2": 8.28, "asymmetry": 0.28, "isotope": "49Ti", "quadrupole_coupling_size_MHz": 49.5, "highest_NQR_line_MHz": 10.5}, "I1": {"Vzz_1e21_V_per_m2": -23.5, "asymmetry": 0.91, "Vzz_axis": "at 89° to its shortest bond (to Ti)", "isotope": "127I", "quadrupole_coupling_size_MHz": 391, "highest_NQR_line_MHz": 105}, "I2": {"Vzz_1e21_V_per_m2": 20.8, "asymmetry": 0.97, "Vzz_axis": "towards a neighbouring Ti", "isotope": "127I", "quadrupole_coupling_size_MHz": 346, "highest_NQR_line_MHz": 92.1}, "I3": {"Vzz_1e21_V_per_m2": -22.5, "asymmetry": 0.79, "Vzz_axis": "at 90° to its shortest bond (to Ti)", "isotope": "127I", "quadrupole_coupling_size_MHz": 375, "highest_NQR_line_MHz": 103}}}, "ground_state": {"method": "r²SCAN+U+rVV10", "program": "dft", "energy_above_hull_meV_per_atom": 61, "magnetic_order": "ferromagnetic", "kind_of_order_is_decided_in_this_method": false}, "notes_on_the_results": {"notes": ["By Löwdin's projections, I1's p orbital along the axis of Vzz holds 1.92 electrons, and the two across it 1.77 each on average; I2's p orbital along the axis of Vzz holds 1.71 electrons, and the two across it 1.87 each on average; I3's p orbital along the axis of Vzz holds 1.93 electrons, and the two across it 1.78 each on average. These counts move charge from anions to cations, so they compare only between sites with like neighbours, and to about 0.03 electron. In our tests an imbalance of under 0.2 electron followed the gradient poorly.", "Where the asymmetry is near 1, Vzz's sign and axis say little.", "The remaining notes are on the crystal's structure and ground state.", "The crystal's relaxation began in space group P312 with 9 atoms in the primitive cell, and didn't keep that symmetry.", "The magnetic order is undecided, since the lowest states are too close to rank with confidence. The spins lie 7.4 Å or more apart and hardly couple, so they would be paramagnetic at all but the lowest temperatures.", "The gap depends on the order: in r²SCAN+U+rVV10 and on the same k-points, another state, with opposed spins and no net moment, has a gap that is 0.14 eV wider.", "The electrons with a U may settle in several states, and this is the lowest that a search found in this cell."]}, "run_times": {"this_property": ["r²SCAN+U+rVV10 single point with electric field gradients (9 atoms, 128 k-points, spin-polarised): 70 s on 16 vCPUs (Intel Xeon).", "r²SCAN+U+rVV10 single point (9 atoms, 128 k-points, spin-polarised): 84 s on 16 vCPUs (Intel Xeon).", "Together these used 41 vCPU-minutes."]}}